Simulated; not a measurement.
{"series": "The ions of MoCl₄₋ₙIₙ, in the gas", "what_changes": "the number of Cl ligands that I replaces, n", "about": "These values are gathered from the members' own records, and the series may have further members that aren't given here. A pair of members is compared in the methods that have both. The methods disagree on it if two put it in opposite orders, each by more than any stated margin, and it's otherwise too close to tell if one is within that margin. Signs are counted likewise. A percentage is null where the mean size is within the margin. Agreement between methods doesn't show that they're right.", "quantities": [{"quantity": "the vertical ionisation energy, in eV", "methods_and_checks": ["Single points in PySCF, in a triple-zeta basis with diffuse functions (quadruple zeta for CCSD(T)), on ωB97X-D3(BJ) structures, with a shared spin–orbit shift and, unless the value is vertical, zero-point energy. A member may never have been made. The check that follows covers only the members that are marked as within it. On 24 measured vertical ionisation energies of transition metals' compounds (d⁰ and d¹⁰ halides and oxides, metallocenes and two carbonyls), ωB97M-V is off by a mean of 0.22 eV (2.3%), which passes the limit of 5% that was set beforehand, as do its trends."], "members": [{"member": "MoCl4", "ωB97M-V": 9.15, "PBE0-D3(BJ)": 8.98, "r²SCAN-D4": 8.7, "B2GP-PLYP-D3(BJ)": 8.69, "CCSD(T)": 8.89}, {"member": "MoCl3I", "note": "ωB97M-V is 0.35 eV from CCSD(T) for this value, so the main value is unsure.", "ωB97M-V": 8.79, "PBE0-D3(BJ)": 8.57, "r²SCAN-D4": 8.3, "B2GP-PLYP-D3(BJ)": 8.21, "CCSD(T)": 8.44}, {"member": "MoI4", "note": "ωB97M-V is 0.49 eV from CCSD(T) for this value, so the main value is unsure.", "ωB97M-V": 8.19, "PBE0-D3(BJ)": 7.87, "r²SCAN-D4": 7.66, "B2GP-PLYP-D3(BJ)": 7.36, "CCSD(T)": 7.7}], "agreement": {"margin": 0.05, "all methods": {"on_each_member's_sign": {"agree": 3, "disagree": 0}, "on_each_pair's_order": {"agree": 3, "disagree": 0}}, "PBE0-D3(BJ) against ωB97M-V": {"on_each_member's_sign": {"agree": 3, "disagree": 0}, "on_each_pair's_order": {"agree": 3, "disagree": 0}, "mean_difference": -0.237, "mean_absolute_difference_as_percent_of_the_mean_size": 2.7, "mean_absolute_difference_in_changes_between_members_as_percent_of_their_mean_size": 15.6}, "r²SCAN-D4 against ωB97M-V": {"on_each_member's_sign": {"agree": 3, "disagree": 0}, "on_each_pair's_order": {"agree": 3, "disagree": 0}, "mean_difference": -0.49, "mean_absolute_difference_as_percent_of_the_mean_size": 5.6, "mean_absolute_difference_in_changes_between_members_as_percent_of_their_mean_size": 8.3}, "B2GP-PLYP-D3(BJ) against ωB97M-V": {"on_each_member's_sign": {"agree": 3, "disagree": 0}, "on_each_pair's_order": {"agree": 3, "disagree": 0}, "mean_difference": -0.623, "mean_absolute_difference_as_percent_of_the_mean_size": 7.2, "mean_absolute_difference_in_changes_between_members_as_percent_of_their_mean_size": 38.5}, "CCSD(T) against ωB97M-V": {"on_each_member's_sign": {"agree": 3, "disagree": 0}, "on_each_pair's_order": {"agree": 3, "disagree": 0}, "mean_difference": -0.367, "mean_absolute_difference_as_percent_of_the_mean_size": 4.2, "mean_absolute_difference_in_changes_between_members_as_percent_of_their_mean_size": 24.0}}}, {"quantity": "the adiabatic ionisation energy, in eV", "methods_and_checks": ["Single points in PySCF, in a triple-zeta basis with diffuse functions (quadruple zeta for CCSD(T)), on ωB97X-D3(BJ) structures, with a shared spin–orbit shift and, unless the value is vertical, zero-point energy. A member may never have been made. Each ion has the lowest form that any start reached. Other isomers weren't searched for, and may lie lower. The check that follows covers only the members that are marked as within it. On 23 measured adiabatic ionisation energies of transition metals' compounds (small oxides, carbonyls, Cp compounds and three monofluorides), ωB97M-V is off by a mean of 0.22 eV (2.9%), which passes the limit of 5% that was set beforehand, as do its trends."], "members": [{"member": "MoCl4", "ωB97M-V": 8.97, "PBE0-D3(BJ)": 8.8, "r²SCAN-D4": 8.61, "B2GP-PLYP-D3(BJ)": 8.61, "CCSD(T)": 8.79}, {"member": "MoCl3I", "ωB97M-V": 8.7, "PBE0-D3(BJ)": 8.49, "r²SCAN-D4": 8.31, "B2GP-PLYP-D3(BJ)": 8.21, "CCSD(T)": 8.45}, {"member": "MoI4", "note": "ωB97M-V is 0.37 eV from CCSD(T) for this value, so the main value is unsure. In CCSD(T) the adiabatic ionisation energy is above the vertical one, by up to 0.11 eV in electronic energy, which a method's own lowest structures and states couldn't give. These are single points on ωB97X-D3(BJ)'s, so at least one of the two values is poor there.", "ωB97M-V": 8.21, "PBE0-D3(BJ)": 7.92, "r²SCAN-D4": 7.78, "B2GP-PLYP-D3(BJ)": 7.47, "CCSD(T)": 7.84}], "agreement": {"margin": 0.05, "all methods": {"on_each_member's_sign": {"agree": 3, "disagree": 0}, "on_each_pair's_order": {"agree": 3, "disagree": 0}}, "PBE0-D3(BJ) against ωB97M-V": {"on_each_member's_sign": {"agree": 3, "disagree": 0}, "on_each_pair's_order": {"agree": 3, "disagree": 0}, "mean_difference": -0.223, "mean_absolute_difference_as_percent_of_the_mean_size": 2.6, "mean_absolute_difference_in_changes_between_members_as_percent_of_their_mean_size": 15.8}, "r²SCAN-D4 against ωB97M-V": {"on_each_member's_sign": {"agree": 3, "disagree": 0}, "on_each_pair's_order": {"agree": 3, "disagree": 0}, "mean_difference": -0.393, "mean_absolute_difference_as_percent_of_the_mean_size": 4.6, "mean_absolute_difference_in_changes_between_members_as_percent_of_their_mean_size": 9.2}, "B2GP-PLYP-D3(BJ) against ωB97M-V": {"on_each_member's_sign": {"agree": 3, "disagree": 0}, "on_each_pair's_order": {"agree": 3, "disagree": 0}, "mean_difference": -0.53, "mean_absolute_difference_as_percent_of_the_mean_size": 6.1, "mean_absolute_difference_in_changes_between_members_as_percent_of_their_mean_size": 50.0}, "CCSD(T) against ωB97M-V": {"on_each_member's_sign": {"agree": 3, "disagree": 0}, "on_each_pair's_order": {"agree": 3, "disagree": 0}, "mean_difference": -0.267, "mean_absolute_difference_as_percent_of_the_mean_size": 3.1, "mean_absolute_difference_in_changes_between_members_as_percent_of_their_mean_size": 25.0}}}, {"quantity": "the adiabatic electron affinity, in eV", "methods_and_checks": ["Single points in PySCF, in a triple-zeta basis with diffuse functions (quadruple zeta for CCSD(T)), on ωB97X-D3(BJ) structures, with a shared spin–orbit shift and, unless the value is vertical, zero-point energy. A member may never have been made. Each ion has the lowest form that any start reached. Other isomers weren't searched for, and may lie lower. The check that follows covers only the members that are marked as within it. On 36 measured adiabatic electron affinities of transition metals' compounds (mostly oxides and carbonyls, with only two halides), ωB97M-V is off by a mean of 0.20 eV (9.8%), which passes the limit of 12% that was set beforehand, as do its trends."], "members": [{"member": "MoCl4", "ωB97M-V": 2.92, "PBE0-D3(BJ)": 2.69, "r²SCAN-D4": 2.51, "B2GP-PLYP-D3(BJ)": 2.66, "CCSD(T)": 2.83}, {"member": "MoCl3I", "ωB97M-V": 3.03, "PBE0-D3(BJ)": 2.77, "r²SCAN-D4": 2.6, "B2GP-PLYP-D3(BJ)": 2.67, "CCSD(T)": 2.87}, {"member": "MoI4", "ωB97M-V": 3.29, "PBE0-D3(BJ)": 2.98, "r²SCAN-D4": 2.8, "B2GP-PLYP-D3(BJ)": 2.71, "CCSD(T)": 3.01}], "agreement": {"margin": 0.05, "all methods": {"on_each_member's_sign": {"agree": 3, "disagree": 0}, "on_each_pair's_order": {"agree": 0, "disagree": 0, "too_close_to_tell": 3}}, "PBE0-D3(BJ) against ωB97M-V": {"on_each_member's_sign": {"agree": 3, "disagree": 0}, "on_each_pair's_order": {"agree": 3, "disagree": 0}, "mean_difference": -0.267, "mean_absolute_difference_as_percent_of_the_mean_size": 8.7, "mean_absolute_difference_in_changes_between_members_as_percent_of_their_mean_size": 21.6}, "r²SCAN-D4 against ωB97M-V": {"on_each_member's_sign": {"agree": 3, "disagree": 0}, "on_each_pair's_order": {"agree": 3, "disagree": 0}, "mean_difference": -0.443, "mean_absolute_difference_as_percent_of_the_mean_size": 14.4, "mean_absolute_difference_in_changes_between_members_as_percent_of_their_mean_size": 21.6}, "B2GP-PLYP-D3(BJ) against ωB97M-V": {"on_each_member's_sign": {"agree": 3, "disagree": 0}, "on_each_pair's_order": {"agree": 0, "disagree": 0, "too_close_to_tell": 3}, "mean_difference": -0.4, "mean_absolute_difference_as_percent_of_the_mean_size": 13.0, "mean_absolute_difference_in_changes_between_members_as_percent_of_their_mean_size": 86.5}, "CCSD(T) against ωB97M-V": {"on_each_member's_sign": {"agree": 3, "disagree": 0}, "on_each_pair's_order": {"agree": 2, "disagree": 0, "too_close_to_tell": 1}, "mean_difference": -0.177, "mean_absolute_difference_as_percent_of_the_mean_size": 5.7, "mean_absolute_difference_in_changes_between_members_as_percent_of_their_mean_size": 51.4}}}, {"quantity": "the peak of the total cross section for ionisation by electrons, in Å²", "methods_and_checks": ["The binary-encounter-Bethe (BEB) model, on PySCF's Hartree–Fock orbitals with its threshold moved to DFT's ionisation energy, or on G₀W₀'s levels from ωB97X-D3(BJ). Both have core potentials beyond Ne. On 1 measured peak cross section of a transition metal's compound, BEB on Hartree–Fock's levels is off by 0.30 Å² (2.0%), but that is too few to judge."], "members": [{"member": "MoCl4", "BEB on Hartree–Fock's levels": 15.7, "BEB on G₀W₀'s levels": 18.2}, {"member": "MoCl3I", "BEB on Hartree–Fock's levels": 17.7, "BEB on G₀W₀'s levels": 20.4}, {"member": "MoI4", "BEB on Hartree–Fock's levels": 24.3, "BEB on G₀W₀'s levels": 27.7}], "agreement": {"BEB on G₀W₀'s levels against BEB on Hartree–Fock's levels": {"on_each_member's_sign": {"agree": 3, "disagree": 0}, "on_each_pair's_order": {"agree": 3, "disagree": 0}, "mean_difference": 2.87, "mean_absolute_difference_as_percent_of_the_mean_size": 14.9, "mean_absolute_difference_in_changes_between_members_as_percent_of_their_mean_size": 10.5}}}, {"quantity": "the mean static electronic polarisability, in Å³", "methods_and_checks": ["ωB97M-V without its VV10 term, in PySCF, with all electrons in x2c-TZVPPall and diffuse functions. The polarisability is the electronic part alone, from the dipole in small static fields. The check that follows covers only the members that are marked as within it. On 16 measured polarisabilities (of hydrides, halides, three metallocenes and OsO4), ωB97M-V is off by a mean of 0.31 Å³ (3.6%), which passes the limit of 6% that was set beforehand, as do its trends."], "members": [{"member": "MoCl4", "ωB97M-V": 15.2}, {"member": "MoCl3I", "ωB97M-V": 18.6}, {"member": "MoI4", "ωB97M-V": 29.2}]}]}